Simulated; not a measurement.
{"formula": "YNbO4", "space_group": "I4_1/a", "property": "point defect", "of": {"defect": "interstitial Nb"}, "method": {"name": "HSE06 supercell at one k-point, with the atoms held where r²SCAN left them after a search in PBEsol, and corrected for its size", "program": "VASP 6.6.1, with our DFT code for the band gap and the permittivities, and pydefect 0.10.1 for the correction", "known_error": "This sort of defect wasn't checked systematically, but donors' levels deeper than 0.1 eV were 0.3 eV from measured ones on average, and anion vacancies' 0.5 eV."}, "notes": ["Charges from +5 to −1 were calculated, in a supercell of 60 atoms whose images lie 9.9 Å apart. There, at one mean-value k-point, away from Γ, VASP relaxed 19 defect structures with PBEsol, and then, with r²SCAN, the best at each charge that the defect held. A relaxation stops, often at its first step in the second functional, once it is predicted to gain under 4 meV more in the first or 8 meV in the second, and that gain is counted. One that runs out of steps may have up to 50 meV left. The size correction (after Kumagai and Oba) uses a static permittivity of 14 to 21 by axis.", "Each charge's spin was chosen in PBEsol, at a k-point that splits degenerate levels, so a higher one may be the true one. Only its likeliest places were calculated, so a lower one may have been missed. Only the nearest neighbours are listed, so longer bonds may be left out.", "The remaining notes are on the crystal's structure and ground state.", "A measured crystal that otherwise matches it is reported with a distortion to a lower symmetry, which the calculated one lacks.", "In a wide-gap oxide of Ti, V, Nb, Ta, Mo or W, the gap in r²SCAN is typically 0 to 15% below the measured edge of absorption, by our tests."], "caution": "Some of these results are doubtful; see the notes after them.", "values": {"host_band_gap_eV": 5.46, "stable_charges": [5, 3, 2, 1, 0, -1], "transition_levels": [{"charges": "+5/+3", "above_valence_band_eV": 2.83, "below_conduction_band_eV": 2.62}, {"charges": "+3/+2", "above_valence_band_eV": 3.15, "below_conduction_band_eV": 2.3}, {"charges": "+2/+1", "above_valence_band_eV": 3.33, "below_conduction_band_eV": 2.13}, {"charges": "+1/0", "above_valence_band_eV": 4.3, "below_conduction_band_eV": 1.16}, {"charges": "0/-1", "above_valence_band_eV": 4.51, "below_conduction_band_eV": 0.95}]}, "structure": {"origin_choice": 2, "cell": {"a": 5.198, "c": 10.983}, "sites": [["Y", "4a", 0, 0.25, 0.125], ["Nb", "4b", 0, 0.25, 0.625], ["O", "16f", 0.1774, 0, 0.2853]], "relaxed_in": "r²SCAN", "starting_structure": "a calculated one from the Materials Project"}, "ground_state": {"method": "r²SCAN", "program": "our DFT code", "energy_above_hull_meV_per_atom": 0, "magnetic_order": "none"}, "notes_on_the_results": {"notes": ["VASP then ran HSE06 on seven of the defect's structures and on the perfect cell, with the atoms held. Those are the states that were stable in r²SCAN or might become so, and the hybrid hasn't tested any other charge. The valence-band top is the perfect cell's highest level, moved by r²SCAN's step from its k-point to the true top, and the gap of 5.5 eV is HSE06's by our DFT code.", "As the Fermi level rises through the gap, the defect's charge goes from +5 to +3, then +2, then +1, then 0, then −1. (+5/+3) lies 2.83 eV above the valence-band top and 2.62 eV below the conduction-band bottom. It takes more than one electron at once (negative U), and there the charge +4 lies 0.13 eV higher. (+3/+2) lies 3.15 eV above the valence-band top and 2.30 eV below the conduction-band bottom. (+2/+1) lies 3.33 eV above the valence-band top and 2.13 eV below the conduction-band bottom. (+1/0) lies 4.30 eV above the valence-band top and 1.16 eV below the conduction-band bottom. (0/−1) lies 4.51 eV above the valence-band top and 0.95 eV below the conduction-band bottom.", "Counting from the valence-band top, the study from r²SCAN's energies, in the same gap, has (+5/+3) at 2.90 eV; (+3/+2) at 3.11 eV; (+2/+1) at 3.30 eV; (+1/0) at 4.19 eV; (0/−1) at 4.51 eV.", "At a charge of +3, it has 6 O at 2.02 to 2.11 Å. At a charge of +2, with one unpaired electron and 80% of the atoms' spin on two Nb, it has 6 O at 2.02 to 2.16 Å. At a charge of +1, it has 6 O at 2.04 to 2.27 Å. At a charge of +5, it has 6 O at 1.85 to 2.14 Å, and one Nb atom has moved 1.4 Å away from it. At a charge of 0, with one unpaired electron and 86% of the atoms' spin on three Nb, it has 6 O at 2.13 to 2.21 Å and 1 Nb at 2.57 Å.", "Where Nb has a partly filled d or f shell, its levels are less sure, since its structures and spins are r²SCAN's, and a hybrid too can misplace such a shell. At a charge of +5 the correction for the cell's size is 3.0 eV. It takes the charge as a point, and hasn't been tested here at so high a charge, so what rests on that state is less sure than usual.", "The charges +2 and 0 are stable by 0.10 eV at most, which is within this method's error, so they may not all be stable. In such a compound of Nb, HSE06's gap may be too wide as well as too narrow, and the levels' depths err with it.", "Another form of this crystal is 3 meV per atom lower, so this one may be unstable to a distortion that this supercell can't hold."]}, "run_times": {"this_property": ["Our DFT code, r²SCAN single point (12 atoms, 75 k-points): 5 s on 4 vCPUs (AMD EPYC).", "Our DFT code, HSE06 single point with band energies (12 atoms, 32 k-points, bands at 3 k-points): 29 s on 16 vCPUs (AMD EPYC).", "Our DFT code, r²SCAN single point with band energies (12 atoms, 128 k-points, bands at 4 k-points): 8 s on 4 vCPUs (AMD EPYC).", "Our DFT code, r²SCAN DFPT Γ-point phonons, permittivity and Born charges with their ground state (12 atoms, 75 k-points, further k-points of its own for the field's response): 14 s on 16 vCPUs (AMD EPYC).", "pydefect, finite-size charge corrections, 29 runs: 2 to 4 s each on 4 vCPUs, summing to 72 s.", "Its runs, timed or not, include those on the perfect crystal, and the semilocal search for the defect's structures."]}}